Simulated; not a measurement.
{"formula": "Mn2SnSe4", "space_group": "Pnma", "property": "shifts of the vibrations at Γ with pressure", "method": {"name": "harmonic modes at Γ, from force constants by displacements in r²SCAN+rVV10, in cells with 2% less and more volume, with the shape and atoms relaxed, in the same magnetic order", "program": "The DFT code, with our own scripts for the modes and their slopes", "known_error": "We haven't tested a magnet's slopes against measurement, but in 14 insulators without moments, half of 62 measured slopes, all under 10 cm⁻¹ per GPa, were met within 0.4."}, "notes": ["A Grüneisen parameter is −d ln ν/d ln V, and a slope is that times the frequency over the bulk modulus, both at zero pressure and 0 K.", "Under 50 cm⁻¹ neither a Grüneisen parameter nor a slope counts as a value, since a small error in the forces can change them much.", "In our tests, two codes' Grüneisen parameters differed by up to 0.15 for lines above 170 cm⁻¹, and mostly by up to 0.4 for those from 90 to 150, and none under 90 was compared. For a line near 90 cm⁻¹ that pressure softens fast, they were −5.9 and −4.4.", "Polar modes are taken at their transverse frequencies.", "The values leave out spin–orbit coupling.", "The remaining notes are on the crystal's structure and ground state.", "Without a U, the gap in r²SCAN+rVV10 of a compound with moments on an open d shell can be several times too narrow.", "r²SCAN+rVV10 can choose the wrong magnetic order, or give one to a crystal that really has none."], "caution": "Some of these results are doubtful; see the notes after them.", "values": {"highest_mode_slope_cm-1_per_GPa": 4.3, "highest_mode_gruneisen_parameter": 0.84, "least_gruneisen_parameter_of_modes_from_50_cm-1": -1.6, "modes": [{"frequency_cm-1": 35, "symmetry": "Au", "allowed_in": "neither Raman nor infrared", "gruneisen_parameter": null, "slope_cm-1_per_GPa": null, "kinetic_energy_and_motion": "Se 54%, Mn 25%, Sn 21%"}, {"frequency_cm-1": 39, "symmetry": "B3u", "allowed_in": "infrared", "gruneisen_parameter": null, "slope_cm-1_per_GPa": null, "kinetic_energy_and_motion": "Se 53%, Sn 24%, Mn 23%"}, {"frequency_cm-1": 46, "symmetry": "B3g", "allowed_in": "Raman", "gruneisen_parameter": null, "slope_cm-1_per_GPa": null, "kinetic_energy_and_motion": "Se 44%, Mn 33%, Sn 23%"}, {"frequency_cm-1": 50, "symmetry": "B2u", "allowed_in": "infrared", "gruneisen_parameter": null, "slope_cm-1_per_GPa": null, "kinetic_energy_and_motion": "Se 50%, Mn 37%"}, {"frequency_cm-1": 51, "symmetry": "Au", "allowed_in": "neither Raman nor infrared", "gruneisen_parameter": -1.6, "slope_cm-1_per_GPa": -1.6, "kinetic_energy_and_motion": "Se 45%, Sn 29%, Mn 26%"}, {"frequency_cm-1": 52, "symmetry": "Ag", "allowed_in": "Raman", "gruneisen_parameter": 0.2, "slope_cm-1_per_GPa": 0.2, "kinetic_energy_and_motion": "Se 56%, Mn 22%, Sn 21%"}, {"frequency_cm-1": 54, "symmetry": "Au", "allowed_in": "neither Raman nor infrared", "gruneisen_parameter": -0.4, "slope_cm-1_per_GPa": -0.5, "kinetic_energy_and_motion": "Se 56%, Mn 44%"}, {"frequency_cm-1": 56, "symmetry": "B1g", "allowed_in": "Raman", "gruneisen_parameter": 1.0, "slope_cm-1_per_GPa": 1.1, "kinetic_energy_and_motion": "Sn 50%, Se 44%"}, {"frequency_cm-1": 60, "symmetry": "B2g", "allowed_in": "Raman", "gruneisen_parameter": 0.1, "slope_cm-1_per_GPa": 0.1, "kinetic_energy_and_motion": "Sn 56%, Se 38%"}, {"frequency_cm-1": 63, "symmetry": "B1u", "allowed_in": "infrared", "gruneisen_parameter": -0.5, "slope_cm-1_per_GPa": -0.6, "kinetic_energy_and_motion": "Sn 53%, Se 39%"}, {"frequency_cm-1": 63, "symmetry": "Ag", "allowed_in": "Raman", "gruneisen_parameter": 0.5, "slope_cm-1_per_GPa": 0.6, "kinetic_energy_and_motion": "Sn 48%, Se 43%"}, {"frequency_cm-1": 67, "symmetry": "B2u", "allowed_in": "infrared", "gruneisen_parameter": 0.2, "slope_cm-1_per_GPa": 0.2, "kinetic_energy_and_motion": "Mn 56%, Se 39%"}, {"frequency_cm-1": 71, "symmetry": "B2u", "allowed_in": "infrared", "gruneisen_parameter": 0.7, "slope_cm-1_per_GPa": 1.0, "kinetic_energy_and_motion": "Mn 62%, Se 30%"}, {"frequency_cm-1": 73, "symmetry": "B3g", "allowed_in": "Raman", "gruneisen_parameter": 0.8, "slope_cm-1_per_GPa": 1.1, "kinetic_energy_and_motion": "Se 61%, Sn 29%"}, {"frequency_cm-1": 74, "symmetry": "B1u", "allowed_in": "infrared", "gruneisen_parameter": 0.3, "slope_cm-1_per_GPa": 0.4, "kinetic_energy_and_motion": "Se 51%, Mn 45%"}, {"frequency_cm-1": 76, "symmetry": "B3u", "allowed_in": "infrared", "gruneisen_parameter": 0.1, "slope_cm-1_per_GPa": 0.1, "kinetic_energy_and_motion": "Sn 36%, Se 33%, Mn 31%"}, {"frequency_cm-1": 76, "symmetry": "B2g", "allowed_in": "Raman", "gruneisen_parameter": 0.8, "slope_cm-1_per_GPa": 1.2, "kinetic_energy_and_motion": "Se 55%, Sn 33%"}, {"frequency_cm-1": 78, "symmetry": "Au", "allowed_in": "neither Raman nor infrared", "gruneisen_parameter": 0.6, "slope_cm-1_per_GPa": 0.9, "kinetic_energy_and_motion": "Mn 65%, Se 31%"}, {"frequency_cm-1": 81, "symmetry": "B1u", "allowed_in": "infrared", "gruneisen_parameter": 0.6, "slope_cm-1_per_GPa": 1.0, "kinetic_energy_and_motion": "Mn 54%, Se 43%"}, {"frequency_cm-1": 87, "symmetry": "B3u", "allowed_in": "infrared", "gruneisen_parameter": 0.7, "slope_cm-1_per_GPa": 1.2, "kinetic_energy_and_motion": "Mn 55%, Se 27%, Sn 17%"}, {"frequency_cm-1": 87, "symmetry": "Ag", "allowed_in": "Raman", "gruneisen_parameter": 1.6, "slope_cm-1_per_GPa": 2.8, "kinetic_energy_and_motion": "Mn 45%, Se 38%, Sn 17%"}, {"frequency_cm-1": 88, "symmetry": "B1g", "allowed_in": "Raman", "gruneisen_parameter": 1.8, "slope_cm-1_per_GPa": 3.0, "kinetic_energy_and_motion": "Se 97%"}, {"frequency_cm-1": 88, "symmetry": "B1u", "allowed_in": "infrared", "gruneisen_parameter": 1.2, "slope_cm-1_per_GPa": 2.1, "kinetic_energy_and_motion": "Mn 52%, Se 34%"}, {"frequency_cm-1": 89, "symmetry": "B3g", "allowed_in": "Raman", "gruneisen_parameter": 1.9, "slope_cm-1_per_GPa": 3.4, "kinetic_energy_and_motion": "Se 58%, Mn 37%; stretches Mn–Se"}, {"frequency_cm-1": 94, "symmetry": "B2u", "allowed_in": "infrared", "gruneisen_parameter": 0.1, "slope_cm-1_per_GPa": 0.2, "kinetic_energy_and_motion": "Se 71%, Mn 17%"}, {"frequency_cm-1": 98, "symmetry": "Ag", "allowed_in": "Raman", "gruneisen_parameter": 1.0, "slope_cm-1_per_GPa": 2.0, "kinetic_energy_and_motion": "Se 73%, Mn 16%"}, {"frequency_cm-1": 99, "symmetry": "Au", "allowed_in": "neither Raman nor infrared", "gruneisen_parameter": 1.6, "slope_cm-1_per_GPa": 3.1, "kinetic_energy_and_motion": "Se 87%"}, {"frequency_cm-1": 99, "symmetry": "B2g", "allowed_in": "Raman", "gruneisen_parameter": 1.5, "slope_cm-1_per_GPa": 3.0, "kinetic_energy_and_motion": "Se 74%, Mn 20%"}, {"frequency_cm-1": 101, "symmetry": "B1g", "allowed_in": "Raman", "gruneisen_parameter": 1.2, "slope_cm-1_per_GPa": 2.5, "kinetic_energy_and_motion": "Se 70%, Mn 28%"}, {"frequency_cm-1": 105, "symmetry": "B3g", "allowed_in": "Raman", "gruneisen_parameter": 1.3, "slope_cm-1_per_GPa": 2.7, "kinetic_energy_and_motion": "Se 99%"}, {"frequency_cm-1": 107, "symmetry": "Ag", "allowed_in": "Raman", "gruneisen_parameter": 0.9, "slope_cm-1_per_GPa": 1.8, "kinetic_energy_and_motion": "Se 80%, Mn 17%"}, {"frequency_cm-1": 108, "symmetry": "B2g", "allowed_in": "Raman", "gruneisen_parameter": 1.1, "slope_cm-1_per_GPa": 2.3, "kinetic_energy_and_motion": "Se 91%"}, {"frequency_cm-1": 109, "symmetry": "B1g", "allowed_in": "Raman", "gruneisen_parameter": 1.1, "slope_cm-1_per_GPa": 2.4, "kinetic_energy_and_motion": "Se 75%, Mn 23%"}, {"frequency_cm-1": 114, "symmetry": "B2g", "allowed_in": "Raman", "gruneisen_parameter": 1.1, "slope_cm-1_per_GPa": 2.4, "kinetic_energy_and_motion": "Se 76%, Mn 18%"}, {"frequency_cm-1": 115, "symmetry": "B3u", "allowed_in": "infrared", "gruneisen_parameter": 1.1, "slope_cm-1_per_GPa": 2.6, "kinetic_energy_and_motion": "Se 78%, Mn 21%"}, {"frequency_cm-1": 118, "symmetry": "B2u", "allowed_in": "infrared", "gruneisen_parameter": 2.7, "slope_cm-1_per_GPa": 6.3, "kinetic_energy_and_motion": "Mn 65%, Se 35%; stretches Mn–Se"}, {"frequency_cm-1": 120, "symmetry": "B3u", "allowed_in": "infrared", "gruneisen_parameter": 1.1, "slope_cm-1_per_GPa": 2.7, "kinetic_energy_and_motion": "Se 66%, Mn 29%"}, {"frequency_cm-1": 124, "symmetry": "B1u", "allowed_in": "infrared", "gruneisen_parameter": 1.3, "slope_cm-1_per_GPa": 3.2, "kinetic_energy_and_motion": "Se 77%, Mn 20%"}, {"frequency_cm-1": 130, "symmetry": "B1g", "allowed_in": "Raman", "gruneisen_parameter": 2.4, "slope_cm-1_per_GPa": 6.2, "kinetic_energy_and_motion": "Se 70%, Mn 29%; stretches Mn–Se"}, {"frequency_cm-1": 131, "symmetry": "Au", "allowed_in": "neither Raman nor infrared", "gruneisen_parameter": 2.7, "slope_cm-1_per_GPa": 6.8, "kinetic_energy_and_motion": "Se 65%, Mn 34%; stretches Mn–Se"}, {"frequency_cm-1": 138, "symmetry": "B1u", "allowed_in": "infrared", "gruneisen_parameter": 1.5, "slope_cm-1_per_GPa": 3.9, "kinetic_energy_and_motion": "Mn 59%, Se 34%; stretches Mn–Se"}, {"frequency_cm-1": 138, "symmetry": "B3g", "allowed_in": "Raman", "gruneisen_parameter": 2.2, "slope_cm-1_per_GPa": 6.0, "kinetic_energy_and_motion": "Se 84%, Mn 16%; stretches Mn–Se"}, {"frequency_cm-1": 138, "symmetry": "Au", "allowed_in": "neither Raman nor infrared", "gruneisen_parameter": 1.8, "slope_cm-1_per_GPa": 4.9, "kinetic_energy_and_motion": "Mn 65%, Se 34%; stretches Mn–Se"}, {"frequency_cm-1": 140, "symmetry": "B2u", "allowed_in": "infrared", "gruneisen_parameter": 2.3, "slope_cm-1_per_GPa": 6.2, "kinetic_energy_and_motion": "Se 54%, Mn 46%; stretches Mn–Se"}, {"frequency_cm-1": 142, "symmetry": "Ag", "allowed_in": "Raman", "gruneisen_parameter": 1.9, "slope_cm-1_per_GPa": 5.2, "kinetic_energy_and_motion": "Se 80%, Mn 18%; stretches Mn–Se"}, {"frequency_cm-1": 145, "symmetry": "Au", "allowed_in": "neither Raman nor infrared", "gruneisen_parameter": 1.7, "slope_cm-1_per_GPa": 4.7, "kinetic_energy_and_motion": "Mn 61%, Se 38%; stretches Mn–Se"}, {"frequency_cm-1": 145, "symmetry": "B1g", "allowed_in": "Raman", "gruneisen_parameter": 1.1, "slope_cm-1_per_GPa": 3.2, "kinetic_energy_and_motion": "Se 87%"}, {"frequency_cm-1": 146, "symmetry": "B3u", "allowed_in": "infrared", "gruneisen_parameter": 1.9, "slope_cm-1_per_GPa": 5.5, "kinetic_energy_and_motion": "Se 54%, Mn 45%; stretches Mn–Se"}, {"frequency_cm-1": 146, "symmetry": "B3g", "allowed_in": "Raman", "gruneisen_parameter": 1.5, "slope_cm-1_per_GPa": 4.3, "kinetic_energy_and_motion": "Se 95%"}, {"frequency_cm-1": 147, "symmetry": "B2u", "allowed_in": "infrared", "gruneisen_parameter": 2.3, "slope_cm-1_per_GPa": 6.6, "kinetic_energy_and_motion": "Se 67%, Mn 33%; stretches Mn–Se"}, {"frequency_cm-1": 150, "symmetry": "B2g", "allowed_in": "Raman", "gruneisen_parameter": 1.3, "slope_cm-1_per_GPa": 3.9, "kinetic_energy_and_motion": "Se 62%, Mn 33%; stretches Mn–Se"}, {"frequency_cm-1": 150, "symmetry": "B1u", "allowed_in": "infrared", "gruneisen_parameter": 2.1, "slope_cm-1_per_GPa": 6.1, "kinetic_energy_and_motion": "Se 57%, Mn 35%; stretches Mn–Se"}, {"frequency_cm-1": 154, "symmetry": "Ag", "allowed_in": "Raman", "gruneisen_parameter": 1.6, "slope_cm-1_per_GPa": 4.9, "kinetic_energy_and_motion": "Se 70%, Mn 18%; stretches Mn–Se"}, {"frequency_cm-1": 155, "symmetry": "B3u", "allowed_in": "infrared", "gruneisen_parameter": 1.4, "slope_cm-1_per_GPa": 4.2, "kinetic_energy_and_motion": "Mn 70%, Se 29%; stretches Mn–Se"}, {"frequency_cm-1": 160, "symmetry": "B1u", "allowed_in": "infrared", "gruneisen_parameter": 1.6, "slope_cm-1_per_GPa": 5.2, "kinetic_energy_and_motion": "Se 50%, Mn 47%; stretches Mn–Se"}, {"frequency_cm-1": 164, "symmetry": "B2g", "allowed_in": "Raman", "gruneisen_parameter": 1.7, "slope_cm-1_per_GPa": 5.4, "kinetic_energy_and_motion": "Se 52%, Mn 39%; stretches Mn–Se"}, {"frequency_cm-1": 168, "symmetry": "B3u", "allowed_in": "infrared", "gruneisen_parameter": 1.7, "slope_cm-1_per_GPa": 5.5, "kinetic_energy_and_motion": "Mn 52%, Se 46%; stretches Mn–Se"}, {"frequency_cm-1": 177, "symmetry": "B1u", "allowed_in": "infrared", "gruneisen_parameter": 1.01, "slope_cm-1_per_GPa": 3.5, "kinetic_energy_and_motion": "Se 50%, Mn 48%"}, {"frequency_cm-1": 181, "symmetry": "Ag", "allowed_in": "Raman", "gruneisen_parameter": 2.08, "slope_cm-1_per_GPa": 7.4, "kinetic_energy_and_motion": "Mn 54%, Se 39%; stretches Mn–Se"}, {"frequency_cm-1": 183, "symmetry": "B3u", "allowed_in": "infrared", "gruneisen_parameter": 1.08, "slope_cm-1_per_GPa": 3.9, "kinetic_energy_and_motion": "Se 59%, Mn 41%"}, {"frequency_cm-1": 190, "symmetry": "B2g", "allowed_in": "Raman", "gruneisen_parameter": 1.22, "slope_cm-1_per_GPa": 4.5, "kinetic_energy_and_motion": "Se 57%, Mn 41%; stretches Mn–Se"}, {"frequency_cm-1": 193, "symmetry": "B1u", "allowed_in": "infrared", "gruneisen_parameter": 1.75, "slope_cm-1_per_GPa": 6.6, "kinetic_energy_and_motion": "Se 51%, Mn 45%; stretches Mn–Se"}, {"frequency_cm-1": 195, "symmetry": "B3u", "allowed_in": "infrared", "gruneisen_parameter": 1.63, "slope_cm-1_per_GPa": 6.2, "kinetic_energy_and_motion": "Mn 56%, Se 36%; stretches Mn–Se"}, {"frequency_cm-1": 195, "symmetry": "Au", "allowed_in": "neither Raman nor infrared", "gruneisen_parameter": 1.93, "slope_cm-1_per_GPa": 7.4, "kinetic_energy_and_motion": "Mn 64%, Se 36%; stretches Mn–Se"}, {"frequency_cm-1": 196, "symmetry": "B2u", "allowed_in": "infrared", "gruneisen_parameter": 1.9, "slope_cm-1_per_GPa": 7.3, "kinetic_energy_and_motion": "Mn 62%, Se 37%; stretches Mn–Se"}, {"frequency_cm-1": 198, "symmetry": "Ag", "allowed_in": "Raman", "gruneisen_parameter": 0.69, "slope_cm-1_per_GPa": 2.7, "kinetic_energy_and_motion": "Se 99%; stretches Sn–Se"}, {"frequency_cm-1": 205, "symmetry": "B2g", "allowed_in": "Raman", "gruneisen_parameter": 1.05, "slope_cm-1_per_GPa": 4.2, "kinetic_energy_and_motion": "Se 76%, Mn 24%; stretches Mn–Se"}, {"frequency_cm-1": 218, "symmetry": "B3u", "allowed_in": "infrared", "gruneisen_parameter": 1.33, "slope_cm-1_per_GPa": 5.7, "kinetic_energy_and_motion": "Mn 49%, Se 49%; stretches Mn–Se"}, {"frequency_cm-1": 221, "symmetry": "B1u", "allowed_in": "infrared", "gruneisen_parameter": 1.25, "slope_cm-1_per_GPa": 5.4, "kinetic_energy_and_motion": "Mn 54%, Se 43%; stretches Mn–Se"}, {"frequency_cm-1": 227, "symmetry": "Ag", "allowed_in": "Raman", "gruneisen_parameter": 0.64, "slope_cm-1_per_GPa": 2.9, "kinetic_energy_and_motion": "Se 62%, Sn 38%; stretches Sn–Se"}, {"frequency_cm-1": 228, "symmetry": "B3g", "allowed_in": "Raman", "gruneisen_parameter": 0.55, "slope_cm-1_per_GPa": 2.5, "kinetic_energy_and_motion": "Se 59%, Sn 41%; stretches Sn–Se"}, {"frequency_cm-1": 228, "symmetry": "B2g", "allowed_in": "Raman", "gruneisen_parameter": 0.57, "slope_cm-1_per_GPa": 2.5, "kinetic_energy_and_motion": "Se 61%, Sn 39%; stretches Sn–Se"}, {"frequency_cm-1": 229, "symmetry": "B2u", "allowed_in": "infrared", "gruneisen_parameter": 0.59, "slope_cm-1_per_GPa": 2.6, "kinetic_energy_and_motion": "Se 59%, Sn 39%; stretches Sn–Se"}, {"frequency_cm-1": 233, "symmetry": "B1g", "allowed_in": "Raman", "gruneisen_parameter": 0.48, "slope_cm-1_per_GPa": 2.2, "kinetic_energy_and_motion": "Se 57%, Sn 42%; stretches Sn–Se"}, {"frequency_cm-1": 235, "symmetry": "Au", "allowed_in": "neither Raman nor infrared", "gruneisen_parameter": 0.51, "slope_cm-1_per_GPa": 2.3, "kinetic_energy_and_motion": "Se 54%, Sn 40%; stretches Sn–Se"}, {"frequency_cm-1": 239, "symmetry": "B3u", "allowed_in": "infrared", "gruneisen_parameter": 0.63, "slope_cm-1_per_GPa": 3.0, "kinetic_energy_and_motion": "Se 58%, Sn 35%; stretches Sn–Se"}, {"frequency_cm-1": 251, "symmetry": "B1u", "allowed_in": "infrared", "gruneisen_parameter": 0.58, "slope_cm-1_per_GPa": 2.8, "kinetic_energy_and_motion": "Se 56%, Sn 34%; stretches Sn–Se"}, {"frequency_cm-1": 259, "symmetry": "B1u", "allowed_in": "infrared", "gruneisen_parameter": 0.92, "slope_cm-1_per_GPa": 4.7, "kinetic_energy_and_motion": "Se 58%, Sn 41%; stretches Sn–Se"}, {"frequency_cm-1": 260, "symmetry": "Ag", "allowed_in": "Raman", "gruneisen_parameter": 0.88, "slope_cm-1_per_GPa": 4.5, "kinetic_energy_and_motion": "Se 60%, Sn 40%; stretches Sn–Se"}, {"frequency_cm-1": 260, "symmetry": "B2g", "allowed_in": "Raman", "gruneisen_parameter": 0.82, "slope_cm-1_per_GPa": 4.2, "kinetic_energy_and_motion": "Se 58%, Sn 41%; stretches Sn–Se"}, {"frequency_cm-1": 261, "symmetry": "B3u", "allowed_in": "infrared", "gruneisen_parameter": 0.84, "slope_cm-1_per_GPa": 4.3, "kinetic_energy_and_motion": "Se 54%, Sn 45%; stretches Sn–Se"}], "bulk_modulus_GPa": 51, "percent_change_of_axes_for_1_percent_of_volume": {"a": 0.38, "b": 0.4, "c": 0.22}}, "structure": {"cell": {"a": 13.452, "b": 7.789, "c": 6.496}, "sites": [["Mn", "4a", 0, 0, 0], ["Mn", "4c", 0.2309, 0.25, 0.5009], ["Sn", "4c", 0.4116, 0.25, 0.0801], ["Se", "4c", 0.081, 0.25, 0.244], ["Se", "4c", 0.4078, 0.25, 0.694], ["Se", "8d", 0.1701, 0.0019, 0.7626]], "relaxed_in": "r²SCAN+rVV10", "starting_structure": "a calculated one from the Materials Project"}, "ground_state": {"method": "r²SCAN+rVV10", "program": "dft", "energy_above_hull_meV_per_atom": 35, "magnetic_order": "antiferromagnetic"}, "notes_on_the_results": {"notes": ["Those differ slightly, which adds to the error of any difference between the runs, and can by itself fail a check.", "A separate calculation of its harmonic spectrum, by frozen waves, found no imaginary mode at its own wavevectors."]}, "run_times": {"this_property": ["r²SCAN+rVV10 relaxation in a fixed cell, 6 runs (28 atoms, 72 k-points, spin-polarised): from 90 s (3 steps) to 4.4 min (4 steps) on 16 vCPUs (Intel Xeon), summing to 18 min.", "r²SCAN+rVV10 finite-difference Γ-point phonons with their ground state (28 atoms, 72 k-points, spin-polarised): 79 min on 16 vCPUs (Intel Xeon).", "r²SCAN+rVV10 finite-difference Γ-point phonons with their ground state, 3 runs (28 atoms, 252 k-points, spin-polarised): 5.1 to 5.7 h each on 32 vCPUs (Intel Xeon), summing to 16 h.", "Together these used 547 vCPU-hours."]}}